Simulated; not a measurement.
{"formula": "Cs4Rb3AgCl8", "space_group": "C2/m", "property": "Bader charges", "method": {"name": "r²SCAN+rVV10, with Bader's analysis of the density", "program": "our DFT code", "known_error": "In our tests on over 100 crystals, our DFT code's and VASP's mean charges of an element differed by 0.01 e in the median, and by about 0.3 e at most, in perchlorates, where our DFT code's match a calculation with all the electrons."}, "notes": ["A Bader charge is not an oxidation state: in a salt it's usually smaller, and in an alloy it also counts how the atoms share the space.", "Our own script averages the atoms' charges, and gives any maximum of the density on a bond between two like atoms of a non-metal or metalloid to those atoms.", "The remaining notes are on the crystal's structure and ground state.", "r²SCAN+rVV10 puts Cu's and Ag's filled d levels too high, so such a compound's gap is typically 1 to 2 eV too narrow, and can close."], "structure": {"cell": {"a": 16.31, "b": 9.215, "c": 9.373, "beta": 125.67}, "sites": [["Cs", "2a", 0, 0, 0], ["Cs", "2b", 0, 0.5, 0], ["Cs", "4f", 0.25, 0.25, 0.5], ["Rb", "2c", 0, 0, 0.5], ["Rb", "4e", 0.25, 0.25, 0], ["Ag", "2d", 0, 0.5, 0.5], ["Cl", "4i", 0.259, 0, 0.2478], ["Cl", "4i", 0.244, 0, 0.756], ["Cl", "8j", 0.0052, 0.2762, 0.719]], "relaxed_in": "r²SCAN+rVV10", "starting_structure": "a calculated one from the Alexandria database"}, "values": {"mean_charges_e": {"Cs": 0.85, "Rb": 0.85, "Ag": 0.63, "Cl": -0.82}, "mean_basin_volumes_Å3": {"Cs": 39.2, "Rb": 28.1, "Ag": 24.0, "Cl": 37.2}}, "ground_state": {"method": "r²SCAN+rVV10", "program": "our DFT code", "energy_above_hull_meV_per_atom": 72, "magnetic_order": "none"}, "run_times": {"this_property": ["Our DFT code, r²SCAN+rVV10 single point with Bader charges (16 atoms, 72 k-points): 27 s on 16 vCPUs (Intel Xeon)."]}}